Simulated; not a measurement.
{"formula": "Rb2As2Se3S", "space_group": "P1", "property": "spin–orbit splittings at the band edges", "method": {"name": "r²SCAN with spin–orbit coupling", "program": "dft", "known_error": "In our tests on 11 semiconductors with no atom heavier than tellurium, r²SCAN's split-off energies were typically 5% under the measured ones (in Carrier and Wei, arXiv:cond-mat/0403409), while its gaps are usually too narrow, and its spin splittings have had only one test against measurement (Sakano et al., arXiv:1205.3005)."}, "notes": ["The bands, and so the gap, were made self-consistent with spin–orbit coupling, with no atom moved.", "Coordinates of k are in the reciprocal axes of the conventional cell.", "The remaining notes are on the crystal's structure and ground state.", "The gap in r²SCAN+rVV10 is typically 20 to 30% too narrow, by our tests."], "caution": "The crystal's structure or ground state is in some doubt; see the notes after the results.", "structure": {"cell": {"a": 6.496, "b": 6.798, "c": 6.767, "alpha": 113.93, "beta": 101.28, "gamma": 99.97}, "sites": [["Rb", "1a", 0, 0, 0], ["Rb", "1a", 0.4006, 0.4018, 0.7385], ["As", "1a", 0.6512, -0.0623, 0.4577], ["As", "1a", 0.8031, 0.4357, 0.351], ["Se", "1a", 0.4551, 0.5306, 0.3003], ["Se", "1a", 0.5216, -0.014, 0.1338], ["Se", "1a", 0.9984, 0.8665, 0.4499], ["S", "1a", 0.8956, 0.4554, 0.6857]], "relaxed_in": "r²SCAN+rVV10", "starting_structure": "a calculated one from the Open Quantum Materials Database"}, "values": {"r²SCAN_gap_without_the_coupling_eV": 1.74, "r²SCAN_gap_with_the_coupling_eV": 1.69, "valence_top_at": "near k = (0.05, −0.19, 0.14)", "conduction_bottom_at": "near k = (0.49, 0.46, −0.44)", "valence_spin_splitting_meV": 58, "conduction_spin_splitting_meV": 5, "conduction_spin_splitting_coefficient_α_eV_Å": 0.06}, "ground_state": {"method": "r²SCAN+rVV10", "program": "dft", "energy_above_hull_meV_per_atom": 29, "magnetic_order": "none"}, "notes_on_the_results": {"notes": ["Without the coupling, neither edge is a threefold level that lies clear of the other bands, so no split-off energy is given.", "Spins at the valence edge: the band's two branches lie 58 meV apart. The edge lies 0.192 Å⁻¹ from Γ, where time reversal makes them meet, and 55 meV higher than the band there. The mean of the two branches is higher at the edge too, and without the coupling the edge already lies 0.16 Å⁻¹ from Γ. So it has been moved by something besides the splitting, and no linear coefficient describes it. Close to Γ the band's branches part by 2αk, with α of 0.21 eV Å roughly along [0 3 1], 0.11 roughly along [3 0 −1], and next to nothing at right angles to both, which doesn't count as the edge's.", "Spins at the conduction edge: the band's two branches lie 5.2 meV apart. The edge lies 0.060 Å⁻¹ from the zone-boundary point k = (0.5, 0.5, −0.5), where time reversal makes them meet, and 1.8 meV lower than the band there. Near that point they part by 2αk, with a linear coefficient α of 0.06 eV Å roughly along [1 −3 1], under 0.05 roughly along [3 2 3], and next to nothing at right angles to both. The spins mix Rashba's pattern with Dresselhaus's. Their component along any one axis makes up at most 88% of their squared length, with each direction of k weighted by its splitting squared. Rashba's pattern makes up 30% of the spins' squared length, with the same weights.", "The remaining notes are on the crystal's structure and ground state.", "The crystal's relaxation moved far from the starting structure."]}, "run_times": {"this_property": ["r²SCAN single point (8 atoms, 48 k-points): 23 s on 4 vCPUs (Intel Xeon).", "r²SCAN single point (8 atoms, 180 k-points): 18 s on 16 vCPUs (Intel Xeon).", "r²SCAN single point with band energies (8 atoms, 48 k-points, bands at 155 k-points): 9 s on 16 vCPUs (AMD EPYC).", "r²SCAN single point with band energies, 2 runs (8 atoms, 48 k-points): 22 s (bands at 15 k-points) and 61 s (bands at 67 k-points) on 4 vCPUs (Intel Xeon).", "r²SCAN+SOC single point with band energies (8 atoms, 48 k-points, with a search for the band edges over many further k-points): 1.7 min on 16 vCPUs (Intel Xeon).", "Together these used 41 vCPU-minutes."]}}